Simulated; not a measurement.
{"material": "A free film of anatase (I4₁/amd) TiO2 with (001) faces, 6 layers of cations thick, in a 2×2 cell, at its crystal's own lattice, with 8 × (H2O taken up) on each face of the cell", "series": ["A free film of anatase (I4₁/amd) TiO2 with (001) faces, 6 layers of cations thick, in a 2×2 cell, at its crystal's own lattice, with n × (H2O taken up) on each face of the cell. What changes is the number n.", "A free film of anatase (I4₁/amd) TiO2 with (001) faces, 6 layers of cations thick, in a 2×2 cell, at its crystal's own lattice, with both faces ended alike. What changes is the ending."], "method": "Plane-wave PAW DFT in VASP 6.6.1, with static nuclei and a 600 eV cutoff, on a neutral periodic film of Ti24O64H32 with 14 Å of vacuum and a dipole correction. It was cut from the crystal's r²SCAN+rVV10 structure (indexed on a cell of 3.775, 3.775 and 9.530 Å at 90.0°, 90.0° and 90.0°), with a face of 7.549 × 7.549 Å at 90.0°. Energies are on a 1×2 k-mesh that is shifted off Γ. Levels are on a 2×2 one with Γ, which can miss a band's edge, and so are HSE06's energies, as differences from r²SCAN+rVV10's. One-shot HSE06 is HSE06's energy and levels on r²SCAN+rVV10's orbitals, without self-consistency. There is no vibrational energy, substrate or electrode. The learned potential PET-MAD, with an electrostatic term of ours, relaxed 859 arrangements of a face on 1 cut of the crystal, with the inside held, and then 48 whole films. With its steps, r²SCAN+rVV10 relaxed 8 structures, and this is the lowest that keeps the phase. The others ended +0.10, +0.34, +0.46, +0.48, +0.55, +0.73 and +0.83 eV from it. No larger cell was searched, and no other phase unless the film fell into it. Its cations were cut only as they can be in the face's smallest cell. Every atom was free, with no symmetry. The other functionals' values are single points on that structure and on its crystal's. By our own marks, a film keeps its phase if at most a twentieth of its middle layers' bonds break, as few are new, and as vectors they lie within 0.35 Å of the crystal's on average. A bond that moves by over 1.2 Å counts as broken.", "known_errors": ["r²SCAN+rVV10's adsorption energies of water, with no vibrations, against 10 heats measured on oxides' powders: 39% off on average (our mark is 25%), and 10 are too large in size; the changes between them are 59% off (mark 50%), and 26 of 33 go the right way. This missed our marks.", "r²SCAN+rVV10's adsorption energies of water and ammonia, with no vibrations, against 6 from thermal desorption off single faces of TiO2 and MgO: 24% off on average (our mark is 25%), and 5 are too large in size; the changes between them are 40% off (mark 50%), and 6 of 6 go the right way. This met our marks.", "r²SCAN+rVV10's surface energies with water, against 7 measured on powders: 62% off on average (our mark is 25%), and 0 are too large in size; the changes between them are 92% off (mark 50%), and 13 of 17 go the right way. This missed our marks.", "The crystals' ionisation energies in HSE06, one-shot or self-consistent, against 9 from photoemission on oxides and GaN: 7% off on average (our mark is 10%), and 3 are too large in size; the changes between them are 71% off (mark 50%), and 24 of 27 go the right way. This missed our marks.", "A search with twice the effort, from another seed, found a lower form, by over 0.02 J/m², in 3 of 34 films with an ending or moved ions that keep their phase. The largest gain was 0.09 J/m², or 8% of their mean surface energy.", "The records give the forms so found, but a film with no such start may have missed as much.", "With hydrogen on the faces, the levels depend on which of several nearly tied arrangements is lowest. In 33 of our first 94 watered films with several forms, those within 0.1 eV of each other differed by over 0.5 eV in the vacuum's step, and by up to 1.9 eV, or 30% of an ionisation energy.", "In PBEsol, Quantum ESPRESSO's energies for each area differ from VASP's by 1.1% on average, in 82 of our bare films.", "On average over the 83 of our bare TiO2 films that had both, one-shot HSE06 differs from self-consistent HSE06 by 1.2% in the energy for each area, -0.04 eV (-0.4%) in the ionisation energy and +0.40 eV (+10.1%) in the gap.", "All these functionals put the anatase, brookite and α-PbO₂-type crystals under rutile, but calorimetry has the first two 27 and 7 meV per cation over it (Ranade et al., 2002), so comparisons of TiO2's phases are biased against rutile."], "doubts": ["Some of these results are doubtful; see the notes after them."], "thickness_at_the_crystal's_density_nm": 1.43, "r²SCAN+rVV10_phase": "Of the 72 bonds that its middle has as cut, it has broken 0, and it has made 0 new. As vectors they lie 0.03 Å from the crystal's. The coordination there is 6.0. So it keeps its phase.", "energies": {"about": "The film's energy over that of its crystal and the gases, for the area of its two faces, so it's their mean. The cell takes up 16 H2O, as free molecules at 0 K.", "surface_energy_J_per_m2": {"r²SCAN+rVV10": -0.995, "r²SCAN": -0.886, "PBEsol": -1.034, "LDA": -1.639, "one-shot HSE06": -0.628}, "the_compound's_usual_phase": "rutile (P4₂/mnm)", "the_film's_energy_over_that_phase's_crystal_and_the_gases_meV_per_cation": {"r²SCAN+rVV10": -299.4, "r²SCAN": -305.1, "PBEsol": -369.8, "LDA": -521.6, "one-shot HSE06": -276.8}, "its_own_crystal's_part_of_that_meV_per_cation": {"r²SCAN+rVV10": -4.3, "r²SCAN": -42.5, "PBEsol": -63.4, "LDA": -35.8, "one-shot HSE06": -90.5}, "coverage": "14.04 × (H2O taken up) per nm²", "energy_of_the_change_from_the_bare_film_eV": {"for": "each (H2O taken up)", "r²SCAN+rVV10": -1.047, "r²SCAN": -0.918, "PBEsol": -0.949, "LDA": -1.319, "one-shot HSE06": -0.762, "methods_agree_on_the_sign": "yes"}}, "r²SCAN+rVV10_stress": {"about": "The film's stress beyond its crystal's, as the mean of its two faces. It's positive where a face would shrink, and x is along the cell's first axis.", "surface_stress_N_per_m": {"xx": 0.91, "yy": 0.19, "xy": 0.03}}, "levels_eV": {"the_top's_vacuum_over_the_bottom's": {"r²SCAN+rVV10": 0.0, "r²SCAN": 0.0, "PBEsol": 0.0, "LDA": 0.0}, "about_the_edges": "Against the vacuum beside each face. The film's own edges are its last filled and first empty levels, wherever in the film they lie. The crystal's edges are those of the bulk, placed by the mean potential at the middle layers' cations, so they leave out surface states and confinement.", "the_film's_own_edges": {"r²SCAN+rVV10": {"top": {"ionisation_energy": 5.99, "electron_affinity": 3.51}, "bottom": {"ionisation_energy": 5.99, "electron_affinity": 3.51}, "gap": 2.48}, "one-shot HSE06": {"top": {"ionisation_energy": 6.7, "electron_affinity": 2.68}, "bottom": {"ionisation_energy": 6.7, "electron_affinity": 2.69}, "gap": 4.01}}, "the_crystal's_edges": {"r²SCAN+rVV10": {"top": {"ionisation_energy": 6.11, "electron_affinity": 3.56}, "bottom": {"ionisation_energy": 6.11, "electron_affinity": 3.57}, "gap": 2.55}, "one-shot HSE06": {"top": {"ionisation_energy": 6.8, "electron_affinity": 2.75}, "bottom": {"ionisation_energy": 6.8, "electron_affinity": 2.75}, "gap": 4.06}}, "change_in_the_crystal's_ionisation_energy_from_the_bare_film_as_the_faces'_mean": {"r²SCAN+rVV10": -1.11, "one-shot HSE06": -1.11, "methods_agree_on_the_sign": "yes"}}, "r²SCAN+rVV10_structure": {"about": "Coordinations are Hoppe's effective ones, with their weighted bond lengths. An anion's charge is Bader's, with its hydrogens'. A face's anions are those down to 1.2 Å under its outer layer of cations.", "space_group_within_0.05_A": "P-1", "its_cut_leaves_two_like_faces": true, "the_crystal": {"coordination": 6.0, "bond_A": 1.945, "bader_charge_e": 2.36, "anions": ["16 O on 3 cations at 1.95 Å, -1.18 e"]}, "layers_of_cations_from_the_top": {"coordination": [5.6, 5.9, 6.0, 6.0, 5.9, 5.6], "bond_A": [1.94, 1.946, 1.945, 1.945, 1.946, 1.941], "bader_charge_e": [2.36, 2.36, 2.36, 2.36, 2.36, 2.36]}, "spacings_between_them_A": [2.372, 2.38, 2.388, 2.38, 2.371], "their_changes_from_the_crystal's_percent": [-0.5, -0.1, 0.3, -0.1, -0.5], "each_face's_anions_and_any_foreign_ones_inside": {"top": ["2 O on 2 cations at 1.83 Å, -1.11 e", "4 O on 3 cations at 1.97 Å, -1.19 e", "2 OH on 1 cation at 1.94 Å, -0.63 e", "2 OH on 2 cations at 2.05 Å, -0.64 e", "4 OH2 on 0 cations, -0.00 e", "2 OH2 on 1 cation at 2.14 Å, +0.02 e"], "bottom": ["2 O on 2 cations at 1.83 Å, -1.11 e", "4 O on 3 cations at 1.97 Å, -1.19 e", "2 OH on 1 cation at 1.94 Å, -0.63 e", "2 OH on 2 cations at 2.05 Å, -0.64 e", "4 OH2 on 0 cations, +0.00 e", "2 OH2 on 1 cation at 2.14 Å, +0.02 e"]}, "cell_A": [[7.549, 0.0, 0.0], [0.0, 7.549, 0.0], [0.0, 0.0, 34.0]], "fractional_positions": {"H": "0.5476 0.7092 0.7938; 0.9401 0.2061 0.7938; 0.3611 0.1127 0.7600; 0.1274 0.6115 0.7588; 0.6430 0.6285 0.7562; 0.8460 0.1284 0.7557; 0.5526 0.1605 0.7511; 0.9352 0.6584 0.7503; 0.3619 0.3740 0.7458; 0.6679 0.9076 0.7457; 0.8178 0.4016 0.7449; 0.1003 0.0838 0.7446; 0.1293 0.8745 0.7444; 0.3892 0.5838 0.7443; 0.4343 0.7535 0.6848; 0.9412 0.2500 0.6819; 0.8087 0.7502 0.3181; 0.3155 0.2467 0.3152; 0.3607 0.4163 0.2557; 0.6205 0.1255 0.2556; 0.6494 0.9163 0.2554; 0.9319 0.5985 0.2551; 0.0818 0.0926 0.2543; 0.3880 0.6260 0.2542; 0.8147 0.3416 0.2497; 0.1971 0.8395 0.2489; 0.9037 0.8716 0.2443; 0.1068 0.3716 0.2438; 0.6226 0.3885 0.2412; 0.3885 0.8874 0.2400; 0.8097 0.7940 0.2062; 0.2021 0.2910 0.2062", "O": "0.5497 0.7163 0.7656; 0.9406 0.2140 0.7656; 0.4475 0.2060 0.7650; 0.0414 0.7055 0.7634; 0.3092 0.4885 0.7352; 0.1819 0.9906 0.7349; 0.7697 0.5095 0.7332; 0.7152 0.0138 0.7330; 0.3054 0.7513 0.6831; 0.2101 0.2488 0.6829; 0.7089 0.7526 0.6811; 0.8123 0.2503 0.6801; 0.0075 0.5358 0.6644; 0.4961 0.0341 0.6638; 0.5075 0.4672 0.6636; 0.9959 0.9654 0.6631; 0.2539 0.4923 0.6174; 0.2458 0.0048 0.6170; 0.7550 0.5055 0.6164; 0.7454 0.9966 0.6160; 0.4953 0.7494 0.5942; 0.9982 0.2500 0.5940; 0.5028 0.2502 0.5926; 0.0058 0.7501 0.5925; 0.0014 0.4999 0.5471; 0.4982 0.9996 0.5470; 0.5013 0.5002 0.5470; 0.9976 0.0001 0.5468; 0.7501 0.2505 0.5234; 0.2501 0.7499 0.5233; 0.7496 0.7495 0.5232; 0.2497 0.2501 0.5231; 0.5001 0.7500 0.4769; 0.0002 0.2506 0.4768; 0.4997 0.2502 0.4767; 0.9998 0.7496 0.4766; 0.7523 0.0000 0.4532; 0.2485 0.4999 0.4530; 0.2516 0.0005 0.4530; 0.7484 0.5002 0.4529; 0.7441 0.2500 0.4075; 0.2472 0.7499 0.4074; 0.7519 0.7501 0.4060; 0.2548 0.2506 0.4058; 0.0046 0.0035 0.3840; 0.9949 0.4945 0.3837; 0.5042 0.9952 0.3830; 0.4960 0.5078 0.3826; 0.7540 0.0348 0.3369; 0.2425 0.5330 0.3364; 0.2538 0.9659 0.3363; 0.7424 0.4643 0.3356; 0.9375 0.7498 0.3199; 0.0413 0.2475 0.3189; 0.5398 0.7513 0.3171; 0.4445 0.2488 0.3170; 0.0344 0.9863 0.2670; 0.9800 0.4906 0.2668; 0.5678 0.0095 0.2651; 0.4407 0.5116 0.2648; 0.7086 0.2946 0.2366; 0.3022 0.7941 0.2350; 0.8092 0.7861 0.2344; 0.2000 0.2838 0.2344", "Ti": "0.7507 0.5161 0.6763; 0.7381 0.9932 0.6762; 0.2502 0.4848 0.6737; 0.2383 0.0097 0.6733; 0.5078 0.4973 0.6054; 0.0014 0.5031 0.6051; 0.9917 0.9976 0.6050; 0.4984 0.0021 0.6050; 0.4998 0.7495 0.5355; 0.0005 0.2499 0.5355; 0.4993 0.2504 0.5348; 0.9997 0.7501 0.5346; 0.7502 0.2500 0.4654; 0.2506 0.7497 0.4652; 0.7494 0.7502 0.4645; 0.2501 0.2506 0.4645; 0.2515 0.9979 0.3950; 0.7582 0.0025 0.3950; 0.7486 0.4969 0.3949; 0.2422 0.5028 0.3946; 0.5116 0.9903 0.3267; 0.4998 0.5152 0.3263; 0.0118 0.0071 0.3238; 0.9993 0.4842 0.3237"}}, "notes_on_the_results": {"doubts": ["Some of its molecules are on no cation, and can turn at little cost, so its levels and the vacuum's step are those of just one of many nearly tied arrangements."]}, "run_times": ["a crystal's r²SCAN+rVV10 relaxation in VASP, with steps from PET-MAD, 2 runs (6 atoms): 218 to 370 s each on 8 vCPUs (AMD EPYC, Intel Xeon).", "a search of the faces with the learned potential PET-MAD, 5 runs (18 to 120 atoms): 114 to 1,514 s each on 16 vCPUs (AMD EPYC, Intel Xeon).", "a film's r²SCAN+rVV10 relaxation in VASP, with steps from PET-MAD (18 atoms): 314 s on 8 vCPUs (AMD EPYC).", "a film's r²SCAN+rVV10 relaxation in VASP, with steps from PET-MAD, 11 runs (120 atoms): 894 to 2,492 s each on 32 vCPUs (AMD EPYC, Intel Xeon).", "relaxations with the learned potential PET-MAD (120 atoms): 71 s on 8 vCPUs (Intel Xeon).", "a film's single points in VASP, in r²SCAN+rVV10, r²SCAN, PBEsol and the LDA, with Bader's charges by critic2 (120 atoms): 3,107 s on 32 vCPUs (Intel Xeon).", "a film's one-shot HSE06 single point in VASP, after one in r²SCAN+rVV10 (120 atoms): 3,332 s on 32 vCPUs (AMD EPYC).", "a crystal's single points in VASP, in r²SCAN+rVV10, r²SCAN, PBEsol and the LDA, with Bader's charges by critic2, 4 runs (6 to 24 atoms): 78 to 479 s each on 8 vCPUs (AMD EPYC).", "a crystal's one-shot HSE06 single point in VASP, after one in r²SCAN+rVV10 (24 atoms): 343 s on 16 vCPUs (AMD EPYC).", "a crystal's one-shot HSE06 single point in VASP, after one in r²SCAN+rVV10, 3 runs (6 atoms): 133 to 351 s each on 8 vCPUs (AMD EPYC).", "a film's single points in VASP, in r²SCAN+rVV10, r²SCAN, PBEsol and the LDA, with Bader's charges by critic2 (18 atoms): 399 s on 8 vCPUs (AMD EPYC).", "a film's one-shot HSE06 single point in VASP, after one in r²SCAN+rVV10 (18 atoms): 326 s on 16 vCPUs (AMD EPYC).", "a film's HSE06 single point in VASP, after one in r²SCAN+rVV10 (18 atoms): 4,119 s on 32 vCPUs (AMD EPYC).", "a crystal's HSE06 single point in VASP, after one in r²SCAN+rVV10 (6 atoms): 1,873 s on 16 vCPUs (AMD EPYC).", "a molecule's r²SCAN+rVV10 relaxation in VASP, and its single points in the other functionals (3 atoms): 457 s on 16 vCPUs (AMD EPYC)."]}